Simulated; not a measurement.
{"formula": "K2CuPdF6", "space_group": "I4/mmm", "property": "magnetic ordering temperature, exchange couplings and magnons", "method": {"name": "r²SCAN+U (U = 3 eV on Cu) fit to collinear orders' energies, with a classical Monte Carlo", "program": "The DFT code and UppASD 6.0.2", "known_error": "Our tests had too few crystals with such spins to give its error."}, "notes": ["The couplings are from the energies of collinear orders, with the relaxed crystal held. 12 runs were made, in cells of up to 40 atoms. The k-meshes have 27 to 36 points.", "The Curie–Weiss temperature is much rougher than an ordering temperature, and can have the wrong sign where couplings compete.", "With a U the couplings and magnons may still be too strong. Classical spins order too low, which can hide that in the temperature.", "The remaining notes are on the crystal's structure and ground state.", "r²SCAN+U can choose the wrong magnetic order, or give one to a crystal that really has none.", "Where Cu is beyond divalent, the gap and the moments can be false: r²SCAN with a U gave both to LaCuO₃, whose films are paramagnetic metals (Wang et al., arXiv:2504.07369, 2025).", "With a U, an order of the d orbitals can distort a crystal far more than it really does."], "caution": "The crystal's structure or ground state is in some doubt; see the notes after the results.", "values": {"neel_temperature_K": null}, "structure": {"cell": {"a": 5.76, "c": 8.658}, "sites": [["K", "4d", 0, 0.5, 0.25], ["Cu", "2a", 0, 0, 0], ["Pd", "2b", 0, 0, 0.5], ["F", "4e", 0, 0, 0.2545], ["F", "8h", 0.2357, 0.2357, 0]], "relaxed_in": "r²SCAN+U (U = 3 eV on Cu)", "starting_structure": "a calculated one from the Open Quantum Materials Database"}, "ground_state": {"method": "r²SCAN+U", "program": "dft", "energy_above_hull_meV_per_atom": 12, "magnetic_order": "antiferromagnetic"}, "notes_on_the_results": {"notes": ["Without a U, this fit gave KCuF₃ five times its measured temperature, so with spins on Cu none of the figures below is given as a value.", "They are fitted to E = −Σ J e·e over pairs of unit vectors, so a positive J favours parallel spins. There are 7 couplings, out to 7.2 Å, which take in those of longer bonds. Of the couplings, 2 are too small to tell from none, and taken as none. The fit misses the energies by 0.41 meV per spin, where those energies span 160 meV per spin. The spins are Cu 1.0 and Pd 2.0 μB, by the orders' net moments.", "The chief couplings in meV, each with the first atom's number of such neighbours and how their spins lie: Cu–Pd −37.6 (4 at 4.07 Å, opposed), +0.8 (2 at 4.33 Å, parallel), +0.37 (8 at 7.21 Å, parallel); Pd–Pd −4.2 (4 at 5.76 Å, parallel), −2.5 (8 at 5.94 Å, opposed).", "All of one atom's couplings add up to: Cu +155, Pd +158 meV. In such a sum each counts as positive where it favours this order. In the model, parallel spins lie 160 meV per spin above this order, with the structure held.", "In the model this order is stable against every small turn, so no spiral, canting or other order lies lower.", "In a classical Monte Carlo (UppASD) it orders at 388 K, against 605 K in mean field. The Curie–Weiss temperature is −564 K for these classical spins.", "Magnons, by UppASD's linear spin-wave theory without anisotropy: their band is 310 meV wide, and long waves travel at 66 km/s in the fastest direction and 31 in the slowest.", "With the same couplings, quantum spins that all had one S would have mean-field and Curie–Weiss temperatures (S + 1)/S times as large as these classical ones. But the model's moments differ in size, and if the real spins do too, no such factor holds.", "The remaining notes are on the crystal's structure and ground state.", "The crystal's relaxation began in space group Fm-3m with 10 atoms in the primitive cell, and didn't keep that symmetry.", "The crystal has moments on Pd, which has no U, and in our tests on such compounds the gap in r²SCAN+U was typically a third of HSE06's."]}, "run_times": {"this_property": ["r²SCAN+U single point, 6 runs (20 atoms, 36 k-points, spin-polarised): 25 to 39 s each on 4 vCPUs (Intel Xeon), summing to 2.8 min.", "r²SCAN+U single point, 6 runs (40 atoms, 3×3×3 k-mesh, spin-polarised): 17 to 32 s each on 16 vCPUs (Intel Xeon), summing to 2.4 min.", "UppASD, classical Heisenberg Monte Carlo temperature scan with the model's ground state and spin waves (4 spins and 40 couplings per cell, supercells of some thousands of spins): 20 s on 16 vCPUs (Intel Xeon).", "Together these used 55 vCPU-minutes."]}}